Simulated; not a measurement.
{"formula": "BaB12H12", "space_group": "P31c", "property": "piezoelectric response", "method": {"name": "r²SCAN, from the Berry phases and stresses of strained cells, the Born charges and the vibrations at Γ, at 0 K", "program": "dft", "known_error": "In our tests of r²SCAN on three crystals like wurtzite, d₃₃ was 2 to 20% from the measured one, and a soft crystal's coefficients, or those whose electrons' and atoms' parts largely cancel, can be much further off."}, "notes": ["The H nuclei's zero-point motion is left out, and can change the response greatly where a hydrogen bond is short or a group of atoms turns easily.", "The coefficients are the independent ones of one domain, in Voigt's notation, with x along a and y in the plane of a and b. e is for a held strain, and d for a free crystal. Both change sign in the inverted crystal.", "The remaining notes are on the crystal's structure and ground state.", "The gap in r²SCAN is typically 20 to 30% too narrow, by our tests."], "caution": "Some of these results are doubtful; see the notes after them.", "structure": {"cell": {"a": 7.292, "c": 11.776}, "sites": [["Ba", "2b", "1/3", "2/3", -0.0003], ["B", "6c", 0.0848, 0.4711, 0.3477], ["B", "6c", 0.1365, 0.7194, 0.4023], ["B", "6c", 0.1797, 0.5448, 0.4887], ["B", "6c", 0.2121, 0.6998, 0.2613], ["H", "6c", 0.0016, 0.7596, 0.9223], ["H", "6c", 0.0739, 0.4586, 0.5706], ["H", "6c", 0.0902, 0.4223, 0.8249], ["H", "6c", 0.1243, 0.7243, 0.1816]], "relaxed_in": "r²SCAN", "starting_structure": "a calculated one from the Materials Project"}, "values": {"largest_longitudinal_e_C_per_m2": 0.07, "largest_longitudinal_d_pC_per_N": 4.5, "largest_shear_d_pC_per_N": 8.9, "size_of_hydrostatic_d_pC_per_N": 0.1, "largest_longitudinal_g_mV_m_per_N": 115, "largest_thickness_coupling_k2_percent": 0.4, "largest_shear_thickness_coupling_k2_percent": 1.5, "largest_clamped_film_e31f_C_per_m2": 0.1, "largest_harvesting_figure_GPa": 0.27, "e_C_per_m2": {"e11": 0.07, "e15": 0.01, "e31": 0.0, "e33": 0.0}, "d_pC_per_N": {"d11": 4.4, "d15": 1.7, "d31": 0.1, "d33": 0.0}, "elastic_constants_GPa": {"C11": 29.7, "C12": 13.8, "C13": 11.2, "C33": 33.6, "C44": 9.1, "C15": -0.5}}, "ground_state": {"method": "r²SCAN", "program": "dft", "energy_above_hull_meV_per_atom": 0, "magnetic_order": "none"}, "notes_on_the_results": {"notes": ["The longitudinal e is largest in size along (x, y, z) = (0.99, 0.00, 0.13), at +0.07 C/m². Of that, +0.03 comes from the electrons with the atoms held, and +0.04 from the atoms' shifts.", "A plate's most nearly longitudinal thickness vibration has a coupling k² of up to 0.4%, with the plate's normal along (x, y, z) = (0.99, 0.00, 0.14). Along it, the static permittivity with the cell held is 4.3, and the stiffness against stretching is 29 GPa. A shear thickness vibration's k² is up to 1.5%, with the normal along the lattice's [1 −1 0]. Its motion is along (x, y, z) = (0.47, 0.81, 0.36), with an e of 0.07 C/m² in size and a stiffness at zero field of 7.8 GPa. The static permittivity along that normal is 4.3.", "In a film that its substrate holds in the plane, the transverse coefficient e₃₁,f, which is the charge on its faces for a stretch in the plane, is up to 0.10 C/m² in size, with the film's normal along a. With that normal, e₃₁,f is −0.10 C/m² for a stretch along (x, y, z) = (0.00, 1.00, 0.00), against −0.03 for one across that. Of the −0.10, 0.00 comes from the electrons with the atoms held, and −0.10 from the atoms' shifts, to which the vibration at 111 cm⁻¹ (50% Ba and 46% B, by kinetic energy) gives −0.18. The harvesting figure e₃₁,f²/ε is up to 0.27 GPa, with the normal along a, where the film's relative permittivity is 4.4.", "In size, the largest longitudinal d is 4.5 pC/N, along (x, y, z) = (0.99, 0.00, 0.13). The largest voltage coefficient g of a plate with electrodes on its faces, which is d over the free crystal's permittivity, both along its normal, is 115 mV m/N, along (x, y, z) = (0.99, 0.00, 0.14). The largest shear coefficient of any cut is 8.9 pC/N in size, with the field along the lattice's [1 −1 0], and the shear in a plane that contains the field. The hydrostatic coefficient, which is the polarisation that an equal pressure on all sides gives, is 0.1 pC/N in size. For a field along the polar axis, in whichever sense gives the larger result, the least of the three principal strain coefficients is 0.0 pC/N. That is no further from zero than its error of 0.8 pC/N, so its sign isn't settled.", "No total e here reaches 0.1 C/m², and two programs' values can differ by 0.02 C/m², so e and the figures that follow from it are rough."]}, "run_times": {"this_property": ["r²SCAN DFPT Γ-point phonons, permittivity and Born charges with their ground state (50 atoms, 32 k-points, further k-points of its own for the field's response): 2.8 min on 16 vCPUs (Intel Xeon).", "r²SCAN single point with Berry-phase polarisation, 5 runs (50 atoms, 48 k-points): 6 to 18 s each on 16 vCPUs, summing to 61 s.", "Together these used 61 vCPU-minutes."]}}